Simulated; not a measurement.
{"title": "SiCl₂(g) + Cl* → SiCl₃*, at a surface Ge atom next to Si on Cl-covered Si(001)-2×1", "sort": "insertion in a surface bond", "process": "epitaxy on Si from the vapour, or its doping, pretreatment or contamination", "equation": "SiCl₂(g) + Cl* → SiCl₃*", "surface": "Cl-covered Si(001)-2×1: rows of dimers, eight to a cell. Each dangling bond bears Cl. The site is the two atoms of one dimer (Ge and Si), which each bear Cl. The step takes place at the first of those two atoms. In the equation, * marks a group on the surface.", "molecules": ["dichlorosilylene"], "series": [{"series": "insertion in a surface bond, as the site's atoms change (reaction: SiCl₂(g) + Cl* → SiCl₃*; crystal: Si; face: (001)-2×1; cover of the other sites: Cl)", "what_changes": "the site's atoms", "here": "at a surface Ge atom next to Si"}, {"series": "insertion in a surface bond, as the reaction changes (crystal: Si; face: (001)-2×1; cover of the other sites: Cl; at a surface Ge atom next to Si)", "what_changes": "the reaction", "here": "SiCl₂(g) + Cl* → SiCl₃*"}], "method": {"slab": "The slab has 7 atomic layers, and was built at the bulk's r²SCAN+rVV10 lattice constants. Its lowest two layers are held, as is the underside's ending of H. The top's reconstruction and cover were chosen, and weren't tested against others. For this record DFT relaxed all but the 64 held atoms of the slab's 160 (GeSi₁₁₁H₃₂Cl₁₆), in a periodic cell of 15.37 by 15.37 Å at 90° (2.36 nm²) that is 27.5 Å high.", "dft": "Plane-wave PAW DFT in our DFT code, with a cutoff of 510 eV (around which the plane waves fade out), the single k-point (0.25, 0.25), Gaussian smearing of 0.02 eV and a dipole correction. Each gas is one molecule in a box, at the same cutoff. Structures were converged on r²SCAN+rVV10's own forces, to 0.03 eV/Å unless a doubt says otherwise, by our optimiser, in which a learned potential only chooses the next point. Each energy is then a single point with a search for lower electronic states, magnetic ones included. The values in HSE06-D3(BJ), rev-vdW-DF2, RPBE and ωB97M-V are such single points on r²SCAN+rVV10's structures, and not those methods' own minima or saddles. RPBE has no dispersion term, so can put a state that dispersion binds, as it does a large adsorbed molecule, far too high.", "search": "Paths were searched with the potential PET-MAD (PET-MAD-S 1.6, learned from r²SCAN without spin), with D3(BJ) added. From 1 choice of reacting atoms it relaxed 96 poses with the bonds half made, tried to climb from 2 of them to saddles, and drove the bonds from 10 other starts, and found 10 paths, repeats included. One of the lowest paths was then tried in DFT. Each saddle has a negative curvature in DFT, and was followed down on both sides. A lower path, or another reaction altogether, may exist. Any barrier between the gas and the path's start wasn't searched for in DFT.", "clusters": "A value “on a cluster” is the slab's in ωB97M-V, plus the named method's less ωB97M-V's on H9Cl3GeSi4, which is cut from each structure around the reacting atoms, with H on its 9 cut bonds. A gas is its own cluster. Those runs are our DFT code's, all-electron and scalar-relativistic, with the functionals in x2c-TZVPPall with added diffuse functions, and with no counterpoise correction. CCSD(T) is on restricted Hartree–Fock orbitals, with a frozen core and frozen natural orbitals, in x2c-TZVPPall, and MP2 adds the step to x2c-QZVPPall with diffuse functions, without extrapolating. Whatever the cluster leaves out, such as most of a molecule's binding by dispersion, stays the hybrid's. As a test of the cut, the change from r²SCAN+rVV10 to ωB97M-V in the barrier differs by 0.03 eV between cluster and slab, or 13% of that value.", "zero_point_terms": "They are harmonic, from the vibrations of 8 atoms at and around the reacting bonds, with all the others held. Each is for r²SCAN+rVV10's own states, and needn't suit a method whose value is between others.", "warnings": "The optimiser's points go through the program's interface for dynamics, which can warn of a trajectory's energy whenever the search jumps to an unrelated structure. A real change of electronic state at a given structure shows against its single point, and is then listed as a doubt."}, "known_errors": ["This sort of step hasn't been checked against measurements. Where 17 of our saddles' energies from the gas were set against experiments, mostly for small molecules on silicon and metals, r²SCAN+rVV10 was off by 0.38 eV on average (70% of their mean size), and too low in 16. On the same structures the error was 0.30 eV (55%) in rev-vdW-DF2, 0.28 eV (51%) in RPBE.", "In 94 random steps of this kind, a second search with two to four times the tries found a path more than 0.1 eV lower, or one with no barrier, in 6, where barriers averaged 1.0 eV. Six slower ones hadn't ended, and neither search can find a mechanism that wasn't among its routes.", "On our structures, mostly of non-metals, VASP's single points repeated 133 of r²SCAN+rVV10's barriers to 0.008 eV on average (1% of their mean size), and 159 reaction energies to 0.012 eV (1%). A finer k-mesh moved such values by under 0.01 eV on average (under 1%), and by 0.17 eV at most.", "Energies are electronic ones, extrapolated to no smearing, with no zero-point, thermal or entropy terms and no spin–orbit coupling. They hold for this slab and coverage, and the slab's size wasn't varied for this case."], "reacting_bonds": {"site_and_mechanism": "the Si atom enters the Ge–Cl bond", "bonds_to_form": ["Si161–Ge11", "Si161–Cl159"], "bonds_to_break": ["Ge11–Cl159"]}, "outcome": "One saddle was found on the path.", "values": [{"quantity": "barrier", "definition": "The energy of the saddle less that of the path's start.", "eV": {"r²SCAN+rVV10": 0.2, "CCSD(T) on a cluster": 0.4, "HSE06-D3(BJ)": 0.22, "rev-vdW-DF2": 0.24, "RPBE": 0.66, "ωB97M-V": 0.39}, "agreement": "The slab's 4 methods with dispersion span 0.19 eV, or 95% of r²SCAN+rVV10's value.", "zero_point_term_to_add_eV": {"r²SCAN+rVV10": 0.0}}, {"quantity": "saddle's energy from the gas", "definition": "The energy of the saddle less that of the reactants apart. It's negative where the saddle lies below the gas's level.", "eV": {"r²SCAN+rVV10": -0.12, "CCSD(T) on a cluster": 0.09, "HSE06-D3(BJ)": -0.19, "rev-vdW-DF2": -0.05, "RPBE": 0.8, "ωB97M-V": 0.05}, "agreement": "The slab's 4 methods with dispersion disagree on the sign, and span 0.24 eV, or 200% of r²SCAN+rVV10's value. RPBE, without dispersion, has the opposite sign to r²SCAN+rVV10. CCSD(T) on a cluster has the opposite sign to r²SCAN+rVV10.", "zero_point_term_to_add_eV": {"r²SCAN+rVV10": 0.02}}, {"quantity": "reverse barrier", "definition": "The energy of the saddle less that of the path's end.", "eV": {"r²SCAN+rVV10": 1.93, "CCSD(T) on a cluster": 2.12, "HSE06-D3(BJ)": 1.91, "rev-vdW-DF2": 1.61, "RPBE": 1.45, "ωB97M-V": 1.96}, "agreement": "The slab's 4 methods with dispersion span 0.35 eV, or 18% of r²SCAN+rVV10's value.", "zero_point_term_to_add_eV": {"r²SCAN+rVV10": -0.05}}, {"quantity": "largest rise", "definition": "Each method's own largest rise from one state to a later one, between the reactants and the products, among the states that it calculated. In r²SCAN+rVV10 it's from the path's start to the saddle.", "eV": {"r²SCAN+rVV10": 0.2, "CCSD(T) on a cluster": 0.4, "HSE06-D3(BJ)": 0.22, "rev-vdW-DF2": 0.24, "RPBE": 0.8, "ωB97M-V": 0.39}, "agreement": "The slab's 4 methods with dispersion span 0.19 eV, or 95% of r²SCAN+rVV10's value.", "zero_point_term_to_add_eV": {"r²SCAN+rVV10": 0.0}}, {"quantity": "adsorption energy", "definition": "The energy of the path's start less that of the reactants apart. It's negative where the gas binds, before it reacts. Only places near the reacting sites were searched.", "eV": {"r²SCAN+rVV10": -0.32, "CCSD(T) on a cluster": -0.31, "HSE06-D3(BJ)": -0.42, "rev-vdW-DF2": -0.3, "RPBE": 0.15, "ωB97M-V": -0.34}, "agreement": "The slab's 4 methods with dispersion agree on the sign, and span 0.12 eV, or 38% of r²SCAN+rVV10's value. RPBE, without dispersion, has the opposite sign to r²SCAN+rVV10.", "zero_point_term_to_add_eV": {"r²SCAN+rVV10": 0.02}}, {"quantity": "reaction energy", "definition": "The energy of the path's end less that of the reactants apart. It's negative where the step releases energy. The product is the minimum in which this path ends, and may not be the lowest.", "eV": {"r²SCAN+rVV10": -2.05, "CCSD(T) on a cluster": -2.03, "HSE06-D3(BJ)": -2.1, "rev-vdW-DF2": -1.66, "RPBE": -0.64, "ωB97M-V": -1.91}, "agreement": "The slab's 4 methods with dispersion agree on the sign, and span 0.44 eV, or 21% of r²SCAN+rVV10's value. RPBE, without dispersion, has the same sign as r²SCAN+rVV10.", "zero_point_term_to_add_eV": {"r²SCAN+rVV10": 0.07}}], "rate_constants": {"about": "log₁₀ of rates in s⁻¹ over one saddle at one site, by harmonic transition-state theory. Each takes its method's energies, and r²SCAN+rVV10's quantum vibrations of the atoms that the zero-point terms cover, with those under 50 cm⁻¹ raised to that. The spread is that of the methods with dispersion. It isn't the whole error, since tunnelling, other paths, anharmonic motion and the other atoms' entropy are left out. None is given where a barrier is too low for the theory, or from a molecule that the method binds by under 3kT. They haven't been checked against measurements, and aren't rates of growth or etching.", "tables": [{"of": "From the gas over the saddle. It's for a free site and an ideal gas at 1 Torr, and holds while adsorbed molecules mostly desorb again. None is given where they would mostly fill the site.", "rates": [{"celsius": 400, "log10_per_second": {"r²SCAN+rVV10": 1.4, "CCSD(T) on a cluster": -0.2, "HSE06-D3(BJ)": 2.0, "rev-vdW-DF2": 0.9, "RPBE": -5.5, "ωB97M-V": 0.1}, "spread_in_decades": 2.2}, {"celsius": 600, "log10_per_second": {"r²SCAN+rVV10": 1.4, "CCSD(T) on a cluster": 0.2, "HSE06-D3(BJ)": 1.9, "rev-vdW-DF2": 1.0, "RPBE": -3.9, "ωB97M-V": 0.4}, "spread_in_decades": 1.7}, {"celsius": 800, "log10_per_second": {"r²SCAN+rVV10": 1.5, "CCSD(T) on a cluster": 0.5, "HSE06-D3(BJ)": 1.8, "rev-vdW-DF2": 1.2, "RPBE": -2.9, "ωB97M-V": 0.7}, "spread_in_decades": 1.3}, {"celsius": 1000, "log10_per_second": {"r²SCAN+rVV10": 1.5, "CCSD(T) on a cluster": 0.7, "HSE06-D3(BJ)": 1.8, "rev-vdW-DF2": 1.3, "RPBE": -2.1, "ωB97M-V": 0.9}, "spread_in_decades": 1.1}]}, {"of": "From the path's start over the saddle. The molecule can desorb instead, so this doesn't rank gases by how readily they react.", "rates": [{"celsius": 400, "log10_per_second": {"r²SCAN+rVV10": 10.2, "CCSD(T) on a cluster": 8.7, "HSE06-D3(BJ)": 10.1, "rev-vdW-DF2": 9.9, "RPBE": null, "ωB97M-V": 8.8}, "spread_in_decades": 1.5}, {"celsius": 600, "log10_per_second": {"r²SCAN+rVV10": 10.6, "CCSD(T) on a cluster": 9.4, "HSE06-D3(BJ)": 10.5, "rev-vdW-DF2": 10.3, "RPBE": null, "ωB97M-V": 9.5}, "spread_in_decades": 1.2}, {"celsius": 800, "log10_per_second": {"r²SCAN+rVV10": 10.8, "CCSD(T) on a cluster": 9.9, "HSE06-D3(BJ)": 10.7, "rev-vdW-DF2": 10.6, "RPBE": null, "ωB97M-V": 9.9}, "spread_in_decades": 0.9}, {"celsius": 1000, "log10_per_second": {"r²SCAN+rVV10": null, "CCSD(T) on a cluster": null, "HSE06-D3(BJ)": 10.9, "rev-vdW-DF2": null, "RPBE": null, "ωB97M-V": null}}]}, {"of": "Backwards from the path's end over the saddle.", "rates": [{"celsius": 400, "log10_per_second": {"r²SCAN+rVV10": -0.6, "CCSD(T) on a cluster": -2.1, "HSE06-D3(BJ)": -0.4, "rev-vdW-DF2": 1.8, "RPBE": 3.0, "ωB97M-V": -0.8}, "spread_in_decades": 3.9}, {"celsius": 600, "log10_per_second": {"r²SCAN+rVV10": 2.7, "CCSD(T) on a cluster": 1.6, "HSE06-D3(BJ)": 2.8, "rev-vdW-DF2": 4.6, "RPBE": 5.5, "ωB97M-V": 2.5}, "spread_in_decades": 3.0}, {"celsius": 800, "log10_per_second": {"r²SCAN+rVV10": 4.8, "CCSD(T) on a cluster": 3.9, "HSE06-D3(BJ)": 4.9, "rev-vdW-DF2": 6.3, "RPBE": 7.0, "ωB97M-V": 4.6}, "spread_in_decades": 2.4}, {"celsius": 1000, "log10_per_second": {"r²SCAN+rVV10": 6.2, "CCSD(T) on a cluster": 5.4, "HSE06-D3(BJ)": 6.3, "rev-vdW-DF2": 7.5, "RPBE": 8.1, "ωB97M-V": 6.1}, "spread_in_decades": 2.1}]}]}, "states": {"about": "All of these are r²SCAN+rVV10's, unless a key names another method. An atom's number is its place in the cell, and a bonded neighbour is any atom within about 1.3 times the sum of the covalent radii, which at a saddle can be a mere contact. Energies count from the surface before the step, with any arriving gas far away. An imaginary wavenumber is from DFT's curvature along a direction that the optimiser's model gave, so its size is a lower limit. Bader's charges are left out where their basins were doubtful, and on a slab with covalent bonds between like atoms, where their signs can mislead. Löwdin's are on another scale, and are too positive by the electrons that their orbitals miss, as their mean shows. A slab's gap and edges are those of the whole thin slab at its k-points, surface states and underside included, so they aren't the material's own. Those points omit Γ, so they can overstate even the slab's gap, and serve only to compare states. Where a molecule has no bound empty level, its LUMO is a state of its box. The dipole is the whole cell's, and is positive where its positive end is on top.", "in_order": [{"state": "the surface before the step", "is": "a minimum", "lengths_Å": {"Ge11–Cl159": 2.16}, "bonded_neighbours_Å": {"Ge11": "Cl159 2.16, Si23 2.40, Si27 2.40, Si12 2.46", "Cl159": "Ge11 2.16"}, "loewdin_charges_e": {"Ge11": 0.25, "Cl159": -0.22, "mean of all atoms": 0.04}, "gap_eV": {"r²SCAN+rVV10": 1.84, "HSE06-D3(BJ)": 2.31}, "band_edges_from_the_vacuum_eV": {"r²SCAN+rVV10": {"highest_filled": -6.41, "lowest_empty": -4.57}, "HSE06-D3(BJ)": {"highest_filled": -6.75, "lowest_empty": -4.44}}, "dipole_e_Å": -1.24}, {"state": "the arriving gas", "is": "a molecule of SiCl₂", "bonded_neighbours_Å": {"Si161": "Cl162 2.08, Cl163 2.08"}, "loewdin_charges_e": {"Si161": 0.6, "mean of all atoms": 0.06}, "homo_lumo_gap_eV": {"r²SCAN+rVV10": 3.3, "HSE06-D3(BJ)": 4.12}}, {"state": "the path's start", "is": "a minimum", "energy_eV": -0.32, "lengths_Å": {"Si161–Ge11": 4.48, "Si161–Cl159": 2.95, "Ge11–Cl159": 2.19}, "bonded_neighbours_Å": {"Ge11": "Cl159 2.19, Si23 2.39, Si27 2.39, Si12 2.46", "Cl159": "Ge11 2.19", "Si161": "Cl162 2.10, Cl163 2.10"}, "loewdin_charges_e": {"Ge11": 0.23, "Cl159": -0.17, "Si161": 0.53, "mean of all atoms": 0.04}, "gap_eV": {"r²SCAN+rVV10": 1.66, "HSE06-D3(BJ)": 2.25}, "dipole_e_Å": -1.57}, {"state": "the saddle", "is": "a saddle", "energy_eV": -0.12, "lengths_Å": {"Si161–Ge11": 2.9, "Si161–Cl159": 2.43, "Ge11–Cl159": 2.35}, "angles_deg": {"Cl159–Ge11–Si161": 54, "Ge11–Cl159–Si161": 74}, "imaginary_wavenumber_per_cm": 106, "bonded_neighbours_Å": {"Ge11": "Cl159 2.35, Si27 2.40, Si23 2.42, Si12 2.50", "Cl159": "Ge11 2.35, Si161 2.43", "Si161": "Cl163 2.08, Cl162 2.08, Cl159 2.43"}, "loewdin_charges_e": {"Ge11": 0.17, "Cl159": -0.16, "Si161": 0.57, "mean of all atoms": 0.04}, "gap_eV": {"r²SCAN+rVV10": 1.55, "HSE06-D3(BJ)": 2.03}, "dipole_e_Å": -1.4}, {"state": "the path's end", "is": "a minimum", "energy_eV": -2.05, "lengths_Å": {"Si161–Ge11": 2.39, "Si161–Cl159": 2.04, "Ge11–Cl159": 3.5}, "bonded_neighbours_Å": {"Ge11": "Si161 2.39, Si27 2.41, Si23 2.41, Si12 2.46", "Cl159": "Si161 2.04", "Si161": "Cl163 2.03, Cl162 2.03, Cl159 2.04, Ge11 2.39"}, "loewdin_charges_e": {"Ge11": -0.14, "Cl159": -0.2, "Si161": 0.95, "mean of all atoms": 0.04}, "gap_eV": {"r²SCAN+rVV10": 1.85, "HSE06-D3(BJ)": 2.32}, "dipole_e_Å": -1.13}]}, "structures": {"about": "Positions in Å of the reacting groups and the atoms that hold them, with the vacuum along +z. The slab is periodic in its plane, so two bonded atoms may be printed a cell apart. The minima and saddles are r²SCAN+rVV10's.", "the path's start": "Ge11 8.42 7.69 14.95; Si12 10.88 7.68 14.99; Si23 7.77 5.72 13.75; Si27 7.77 9.65 13.75; Cl159 7.59 7.64 16.98; Si161 9.00 8.97 19.20; Cl162 9.38 7.10 20.07; Cl163 7.10 9.39 19.98", "the saddle": "Ge11 8.45 7.72 15.02; Si12 10.95 7.67 14.98; Si23 7.80 5.76 13.76; Si27 7.78 9.66 13.77; Cl159 6.81 7.40 16.68; Si161 8.74 8.32 17.84; Cl162 9.32 6.51 18.71; Cl163 7.74 9.26 19.40", "the path's end": "Ge11 8.43 7.70 15.11; Si12 10.89 7.70 14.99; Si23 7.79 5.74 13.85; Si27 7.77 9.63 13.82; Cl159 6.02 5.99 16.99; Si161 7.53 7.33 17.30; Cl162 8.93 6.49 18.50; Cl163 6.72 8.91 18.29"}, "run_times": ["relaxations with the learned potential PET-MAD and D3(BJ) (160 atoms): 21 s on 8 vCPUs (Intel Xeon).", "search for the step's paths with the learned potential PET-MAD and D3(BJ) (163 atoms): 1,941 s on 16 vCPUs (AMD EPYC).", "r²SCAN+rVV10 relaxation in our DFT code, with the learned potential PET-MAD choosing the steps, 2 runs (160 to 163 atoms): 72 to 81 s each on 16 vCPUs (AMD EPYC).", "r²SCAN+rVV10 single point in our DFT code, with a search for lower electronic states, 5 runs (160 to 163 atoms): 97 to 312 s each on 16 vCPUs (AMD EPYC).", "r²SCAN+rVV10 relaxation of a molecule in our DFT code, with the learned potential PET-MAD choosing the steps (3 atoms): 15 s on 8 vCPUs (AMD EPYC).", "r²SCAN+rVV10 single point of a molecule in our DFT code, with a search for lower electronic states (3 atoms): 24 s on 8 vCPUs (AMD EPYC).", "r²SCAN+rVV10 search for saddles and their ends in our DFT code, with the learned potential PET-MAD choosing the steps (163 atoms): 554 s on 16 vCPUs (AMD EPYC).", "rev-vdW-DF2 single point of a molecule in our DFT code, with a search for lower electronic states (3 atoms): 11 s on 8 vCPUs (AMD EPYC).", "RPBE single point of a molecule in our DFT code, with a search for lower electronic states (3 atoms): 6 s on 8 vCPUs (AMD EPYC).", "HSE06-D3(BJ) single point of a molecule in our DFT code, with a search for lower electronic states (3 atoms): 16 s on 8 vCPUs (AMD EPYC).", "ωB97M-V single point of a molecule in our DFT code, with a search for lower electronic states (3 atoms): 31 s on 8 vCPUs (AMD EPYC).", "rev-vdW-DF2 single point in our DFT code, with a search for lower electronic states (160 atoms): 65 s on 16 vCPUs (AMD EPYC).", "RPBE single point in our DFT code, with a search for lower electronic states (160 atoms): 53 s on 16 vCPUs (AMD EPYC).", "HSE06-D3(BJ) single point in our DFT code, with a search for lower electronic states (160 atoms): 21 s on one H200.", "ωB97M-V single point in our DFT code, with a search for lower electronic states (160 atoms): 74 s on one H200.", "rev-vdW-DF2 single points on 3 structures in our DFT code, with a search for lower electronic states (163 atoms): 369 s on 16 vCPUs (Intel Xeon).", "RPBE single points on 3 structures in our DFT code, with a search for lower electronic states (163 atoms): 232 s on 16 vCPUs (AMD EPYC).", "HSE06-D3(BJ) single points on 3 structures in our DFT code, with a search for lower electronic states (163 atoms): 76 s on one H200.", "ωB97M-V single points on 3 structures in our DFT code, with a search for lower electronic states (163 atoms): 218 s on one H200.", "r²SCAN+rVV10 force constants by finite differences in our DFT code, 4 runs (160 to 163 atoms): 378 to 1,223 s each on 16 vCPUs (AMD EPYC).", "r²SCAN+rVV10 force constants by finite differences in our DFT code (3 atoms): 42 s on 8 vCPUs (AMD EPYC).", "single points of a molecule or a capped cluster in HSE06-D3(BJ), ωB97M-V, r²SCAN+rVV10, in a triple-zeta basis, in our DFT code, 5 runs (3 to 17 atoms): 6 to 32 s each on 8 vCPUs (AMD EPYC, Intel Xeon).", "CCSD(T) of a molecule or a capped cluster in a triple-zeta basis, with MP2 in a quadruple-zeta one, in our DFT code, 4 runs (14 to 17 atoms): 55 to 100 s each on 16 vCPUs (AMD EPYC).", "CCSD(T) of a molecule or a capped cluster in a triple-zeta basis, with MP2 in a quadruple-zeta one, in our DFT code (3 atoms): 19 s on 8 vCPUs (Intel Xeon)."]}